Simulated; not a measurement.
{"material": "PdAs₂ on β-Ga₂O₃(001)", "family": "contacts to zinc oxide and gallium oxide", "design": {"semiconductor": "beta-Ga2O3", "face": "(001)", "contact": "PdAs2"}, "name": "PdAs₂ on β-Ga₂O₃(001)", "semiconductor": "beta-Ga2O3", "semiconductor_face": "(001)", "contact": "PdAs2", "contact_structure": "relaxed from COD 9012346", "contact_space_group": "Pa-3", "spin": "none, so any magnetic order is left out", "terminating_element": null, "segregated_element": null, "method": "Periodic cells of alternating semiconductor and contact, each with two interfaces and its own orientation of the contact, which takes the strain. The learned potential PET-MAD chose each cell's endings and arrangement. The DFT code then relaxed all but the semiconductor's middle in r²SCAN (PAW, 480 eV). A barrier joins r²SCAN's Fermi level to the bulk's HSE06 band edges through the electrostatic potential in that middle. It and the interface energy are means of the cell's two interfaces. The interface energy is against the bulk semiconductor and the strained contact, whose strain energy is the learned potential's, at the chemical potentials given, which are in the middle of any range that is left free, and against the pure element for any added atoms. That with no reservoir has each cell at the potentials that favour it least, of those that the two crystals allow. A relaxation has settled once its forces are under 0.12 eV/Å and the next step promises under 0.03 eV, or once they are under 0.35 eV/Å and two steps have gained under 0.03 eV.", "check_against_measurements": {"summary": "This method failed its comparison with measurements on such contacts. Against published electron barriers of 28 contacts on ZnO and β-Ga₂O₃, it was 0.57 eV off (root mean square), and 0.28 eV too low on average. The difference between two contacts was 0.75 eV off, which is worse than the 0.25 eV of predicting none, as it makes barriers vary with the metal far more than measured ones do. Compounds and interface energies are unchecked. That comparison came before the search was made to favour stoichiometric faces, and a rerun of most of its cases was still worse than predicting none. The calculated gaps of ZnO and β-Ga₂O₃ are only 2.50 and 4.19 eV, against a measured 3.35 (as quoted in Allen's thesis, University of Canterbury, 2008) and 4.88 (as quoted by Mock et al., Physical Review B 96, 245205, 2017), so hole barriers are probably too low. So these values are this method's, and aren't known to be a real contact's.", "properties": {}}, "notes": ["with one cell, the barrier is that of the arrangement found, and another search could give a different one", "arsenic's chemical potential is against its layers as r²SCAN relaxed them, which lie much further apart than in grey arsenic", "every interface is clean and at 0 K; the search lets the outer 3 to 4 Å of each crystal mix, which for a reactive metal can take up most or all of the contact, as that may be only 11 Å thick", "the search is short and can miss the lowest arrangement, and the barriers have no image lowering or band bending", "the k-mesh is shifted to leave out the zone's centre, so states at a band's very edge aren't sampled; a negative barrier means that the Fermi level lies in the band, and its size is rough", "in choosing the cells, any more or less O than a stoichiometric face has was priced at whichever end of the semiconductor's range of chemical potentials favours it least"], "caution": "Some of these results are doubtful; see the notes after them.", "electron_barrier_eV": 1.42, "hole_barrier_eV": 2.77, "hse06_band_gap_eV": 4.19, "interface_energy_J_per_m2": 1.48, "interface_energy_with_no_reservoir_J_per_m2": 1.49, "values_are": "means over the cells", "cells_without_a_result": 0, "barrier_standard_error_eV": 0.27, "barrier_standard_error_is": "from the 0.27 eV by which such a contact's cells usually scatter", "chemical_potentials_against_the_elements_eV": {"Ga": -2.61, "O": -1.74, "Pd": -0.52, "As": -0.26}, "cells": [{"contact_face": "(100)", "contact_strains_percent": [1.7, 0.8], "area_angstrom2": 74.5, "formula": "As40Ga64O96Pd20", "electron_barrier_eV": 1.42, "hole_barrier_eV": 2.77, "interface_energy_J_per_m2": 1.48, "k_mesh": [4, 2, 1], "largest_force_eV_per_angstrom": 0.104, "relaxation_settled": true, "thickest_mixed_layer_angstrom": 0.0, "contact_atoms": 60, "contact_atoms_over_3.6_angstrom_from_the_semiconductors": 38, "structure_from_the_learned_potential": {"lattice_angstrom": [[-6.077, 0.0, 0.0], [0.0, -12.256, 0.0], [1.969, 3.1, 37.765]], "species": ["As", "As", "As", "As", "As", "As", "As", "As", "Pd", "Pd", "Pd", "Pd", "As", "As", "As", "As", "O", "O", "O", "O", "Ga", "Ga", "Ga", "Ga", "O", "O", "O", "O", "Ga", "Ga", "Ga", "Ga", "O", "O", "O", "O", "O", "O", "O", "O", "Ga", "Ga", "Ga", "Ga", "O", "O", "O", "O", "Ga", "Ga", "Ga", "Ga", "O", "O", "O", "O", "O", "O", "O", "O", "Ga", "Ga", "Ga", "Ga", "O", "O", "O", "O", "Ga", "Ga", "Ga", "Ga", "O", "O", "O", "O", "O", "O", "O", "O", "Ga", "Ga", "Ga", "Ga", "O", "O", "O", "O", "Ga", "Ga", "Ga", "Ga", "O", "O", "O", "O", "O", "O", "O", "O", "Ga", "Ga", "Ga", "Ga", "O", "O", "O", "O", "Ga", "Ga", "Ga", "Ga", "O", "O", "O", "O", "O", "O", "O", "O", "Ga", "Ga", "Ga", "Ga", "O", "O", "O", "O", "Ga", "Ga", "Ga", "Ga", "O", "O", "O", "O", "O", "O", "O", "O", "Ga", "Ga", "Ga", "Ga", "O", "O", "O", "O", "Ga", "Ga", "Ga", "Ga", "O", "O", "O", "O", "O", "O", "O", "O", "Ga", "Ga", "Ga", "Ga", "O", "O", "O", "O", "Ga", "Ga", "Ga", "Ga", "O", "O", "O", "O", "As", "As", "As", "As", "Pd", "Pd", "Pd", "Pd", "As", "As", "As", "As", "As", "As", "As", "As", "Pd", "Pd", "Pd", "Pd", "As", "As", "As", "As", "As", "As", "As", "As", "Pd", "Pd", "Pd", "Pd", "As", "As", "As", "As", "As", "As", "As", "As", "Pd", "Pd", "Pd", "Pd"], "cartesian_positions_angstrom": [[-3.298, -3.656, -15.227], [-3.351, -9.783, -15.202], [-1.638, -6.689, -15.194], [-1.73, -0.554, -15.183], [-4.922, -0.69, -13.627], [-0.209, -3.687, -13.542], [-4.716, -6.762, -13.548], [-0.398, -9.802, -13.495], [-0.91, -6.029, -12.906], [-1.199, -12.13, -12.862], [-4.13, -9.053, -12.838], [-3.949, -2.963, -12.852], [-3.184, -5.29, -12.384], [-3.625, -11.428, -12.351], [-1.814, -8.28, -12.319], [-1.571, -2.154, -12.18], [-4.254, -12.058, -10.757], [-0.244, -5.972, -10.734], [-3.25, -5.923, -10.702], [-1.324, -11.997, -10.657], [-4.429, -8.868, -10.305], [-3.214, -2.767, -10.149], [-0.272, -2.745, -10.118], [-1.409, -8.918, -10.042], [-4.784, -3.717, -9.994], [-5.928, -9.857, -9.849], [-2.953, -9.869, -9.73], [-1.737, -3.8, -9.715], [-4.811, -5.692, -9.586], [-5.943, -11.758, -9.525], [-1.635, -5.691, -9.48], [-2.84, -11.773, -9.458], [-4.586, -7.553, -8.933], [-3.027, -1.426, -8.865], [-6.049, -1.413, -8.859], [-1.548, -7.557, -8.788], [-4.531, -11.643, -8.134], [-3.095, -5.526, -8.117], [-0.033, -5.504, -8.098], [-1.475, -11.637, -8.047], [-3.081, -7.394, -7.425], [-4.529, -1.276, -7.425], [-0.033, -7.398, -7.403], [-1.487, -1.266, -7.385], [-4.528, -3.194, -7.17], [-0.023, -9.309, -7.116], [-1.492, -3.171, -7.084], [-3.065, -9.297, -7.069], [-3.011, -4.19, -6.815], [-4.581, -10.302, -6.81], [-6.047, -4.165, -6.79], [-1.545, -10.28, -6.765], [-4.589, -7.048, -6.275], [-3.024, -0.917, -6.27], [-1.547, -7.032, -6.258], [0.037, -0.925, -6.267], [-4.564, -10.776, -5.04], [-3.038, -4.637, -5.039], [-1.522, -10.785, -5.017], [0.008, -4.644, -5.031], [-4.557, -7.505, -4.484], [-3.038, -1.377, -4.484], [-1.519, -7.505, -4.484], [0.0, -1.377, -4.484], [-4.557, -2.371, -4.196], [-3.038, -8.498, -4.196], [-1.519, -2.371, -4.196], [0.0, -8.498, -4.196], [-4.557, -4.28, -3.866], [-3.038, -10.408, -3.866], [-1.519, -4.28, -3.866], [0.0, -10.408, -3.866], [-4.557, -6.171, -3.178], [-3.038, -0.043, -3.178], [-1.519, -6.171, -3.178], [0.0, -0.043, -3.178], [-4.557, -10.242, -2.462], [-3.038, -4.115, -2.462], [-1.519, -10.242, -2.462], [0.0, -4.115, -2.462], [-4.557, -12.133, -1.775], [-3.038, -6.005, -1.775], [-1.519, -12.133, -1.775], [0.0, -6.005, -1.775], [-4.557, -1.787, -1.445], [-3.038, -7.915, -1.445], [-1.519, -1.787, -1.445], [0.0, -7.915, -1.445], [-4.557, -8.908, -1.156], [-3.038, -2.78, -1.156], [-1.519, -8.908, -1.156], [0.0, -2.78, -1.156], [-4.557, -5.652, -0.616], [-3.038, -11.78, -0.616], [-1.519, -5.652, -0.616], [0.0, -11.78, -0.616], [-4.557, -9.376, 0.616], [-3.038, -3.248, 0.616], [-1.519, -9.376, 0.616], [0.0, -3.248, 0.616], [-4.557, -6.119, 1.156], [-3.038, -12.247, 1.156], [-1.519, -6.119, 1.156], [0.0, -12.247, 1.156], [-4.557, -0.985, 1.445], [-3.038, -7.113, 1.445], [-1.519, -0.985, 1.445], [0.0, -7.113, 1.445], [-4.557, -2.894, 1.775], [-3.038, -9.022, 1.775], [-1.519, -2.894, 1.775], [0.0, -9.022, 1.775], [-4.557, -4.785, 2.462], [-3.038, -10.913, 2.462], [-1.519, -4.785, 2.462], [0.0, -10.913, 2.462], [-4.557, -8.857, 3.178], [-3.038, -2.729, 3.178], [-1.519, -8.857, 3.178], [0.0, -2.729, 3.178], [-4.557, -10.747, 3.866], [-3.038, -4.619, 3.866], [-1.519, -10.747, 3.866], [0.0, -4.619, 3.866], [-4.557, -0.401, 4.196], [-3.038, -6.529, 4.196], [-1.519, -0.401, 4.196], [0.0, -6.529, 4.196], [-4.557, -7.522, 4.484], [-3.038, -1.394, 4.484], [-1.519, -7.522, 4.484], [0.0, -1.394, 4.484], [-4.555, -4.242, 5.018], [-3.039, -10.389, 5.04], [-1.513, -4.25, 5.041], [-0.008, -10.383, 5.032], [-4.53, -7.995, 6.258], [-3.053, -1.853, 6.271], [-1.488, -7.978, 6.276], [-0.038, -1.845, 6.267], [-4.53, -4.747, 6.765], [-0.029, -10.863, 6.79], [-1.494, -4.725, 6.811], [-3.064, -10.838, 6.815], [-3.01, -5.73, 7.069], [-4.583, -11.856, 7.084], [-6.052, -5.719, 7.118], [-1.548, -11.834, 7.169], [-4.592, -1.505, 7.386], [-6.044, -7.63, 7.402], [-1.549, -1.496, 7.424], [-2.997, -7.632, 7.425], [-4.602, -3.389, 8.046], [-6.045, -9.523, 8.097], [-2.983, -9.501, 8.117], [-1.547, -3.384, 8.133], [-4.531, -7.47, 8.786], [-0.03, -1.357, 8.86], [-3.05, -1.346, 8.866], [-1.495, -7.472, 8.934], [-3.241, -3.254, 9.459], [-4.444, -9.338, 9.479], [-0.138, -3.268, 9.526], [-1.269, -9.334, 9.585], [-4.337, -11.228, 9.719], [-3.127, -5.158, 9.727], [-0.152, -5.168, 9.856], [-1.291, -11.309, 9.996], [-4.671, -6.11, 10.039], [-5.804, -0.027, 10.122], [-2.859, -0.005, 10.147], [-1.652, -6.158, 10.302], [-4.755, -3.027, 10.655], [-2.829, -9.1, 10.703], [-5.835, -9.053, 10.73], [-1.829, -2.971, 10.76], [-4.509, -0.619, 12.184], [-4.269, -6.744, 12.316], [-2.459, -3.594, 12.354], [-2.898, -9.731, 12.385], [-2.136, -12.06, 12.841], [-1.953, -5.97, 12.836], [-4.882, -2.897, 12.865], [-5.172, -8.997, 12.903], [-5.685, -5.223, 13.494], [-5.874, -11.338, 13.536], [-1.362, -8.258, 13.548], [-1.157, -2.077, 13.625], [-4.352, -2.217, 15.186], [-4.444, -8.34, 15.194], [-2.729, -5.24, 15.203], [-2.784, -11.367, 15.226], [-5.08, -5.965, 15.865], [-5.111, -12.092, 15.855], [-2.085, -9.018, 15.858], [-2.007, -2.897, 15.879], [-1.344, -6.673, 16.558], [-1.35, -0.542, 16.567], [-5.834, -9.759, 16.573], [-5.765, -3.636, 16.563], [-4.391, -6.676, 18.196], [-4.393, -0.543, 18.185], [-2.775, -9.739, 18.188], [-2.74, -3.611, 18.19], [-5.111, -9.027, 18.885], [-5.074, -2.899, 18.877], [-2.056, -5.961, 18.881], [-2.056, -12.09, 18.881], [-1.369, -8.313, 19.571], [-1.334, -2.186, 19.573], [-5.796, -11.382, 19.576], [-5.798, -5.249, 19.566], [-4.424, -8.292, 21.202], [-4.354, -2.169, 21.191], [-2.762, -11.382, 21.194], [-2.766, -5.253, 21.205], [-5.107, -5.961, 21.895], [-5.076, -12.089, 21.904], [-2.104, -9.025, 21.884], [-2.026, -2.905, 21.905]]}, "structure_relaxed_in_r2scan": {"lattice_angstrom": [[-6.077, 0.0, 0.0], [0.0, -12.256, 0.0], [1.869, 3.183, 37.71]], "species": ["As", "As", "As", "As", "As", "As", "As", "As", "Pd", "Pd", "Pd", "Pd", "As", "As", "As", "As", "O", "O", "O", "O", "Ga", "Ga", "Ga", "Ga", "O", "O", "O", "O", "Ga", "Ga", "Ga", "Ga", "O", "O", "O", "O", "O", "O", "O", "O", "Ga", "Ga", "Ga", "Ga", "O", "O", "O", "O", "Ga", "Ga", "Ga", "Ga", "O", "O", "O", "O", "O", "O", "O", "O", "Ga", "Ga", "Ga", "Ga", "O", "O", "O", "O", "Ga", "Ga", "Ga", "Ga", "O", "O", "O", "O", "O", "O", "O", "O", "Ga", "Ga", "Ga", "Ga", "O", "O", "O", "O", "Ga", "Ga", "Ga", "Ga", "O", "O", "O", "O", "O", "O", "O", "O", "Ga", "Ga", "Ga", "Ga", "O", "O", "O", "O", "Ga", "Ga", "Ga", "Ga", "O", "O", "O", "O", "O", "O", "O", "O", "Ga", "Ga", "Ga", "Ga", "O", "O", "O", "O", "Ga", "Ga", "Ga", "Ga", "O", "O", "O", "O", "O", "O", "O", "O", "Ga", "Ga", "Ga", "Ga", "O", "O", "O", "O", "Ga", "Ga", "Ga", "Ga", "O", "O", "O", "O", "O", "O", "O", "O", "Ga", "Ga", "Ga", "Ga", "O", "O", "O", "O", "Ga", "Ga", "Ga", "Ga", "O", "O", "O", "O", "As", "As", "As", "As", "Pd", "Pd", "Pd", "Pd", "As", "As", "As", "As", "As", "As", "As", "As", "Pd", "Pd", "Pd", "Pd", "As", "As", "As", "As", "As", "As", "As", "As", "Pd", "Pd", "Pd", "Pd", "As", "As", "As", "As", "As", "As", "As", "As", "Pd", "Pd", "Pd", "Pd"], "cartesian_positions_angstrom": [[-3.203, -3.68, -15.194], [-3.291, -9.816, -15.187], [-1.574, -6.73, -15.18], [-1.65, -0.605, -15.19], [-4.868, -0.699, -13.6], [-0.149, -3.691, -13.509], [-4.669, -6.755, -13.538], [-0.356, -9.81, -13.484], [-0.875, -6.048, -12.892], [-1.161, -12.159, -12.876], [-4.108, -9.062, -12.844], [-3.881, -2.937, -12.804], [-3.156, -5.265, -12.37], [-3.601, -11.417, -12.342], [-1.795, -8.29, -12.333], [-1.538, -2.175, -12.207], [-4.245, -12.02, -10.751], [-0.257, -5.96, -10.718], [-3.244, -5.901, -10.69], [-1.321, -11.995, -10.649], [-4.432, -8.859, -10.311], [-3.281, -2.763, -10.182], [-0.293, -2.74, -10.112], [-1.412, -8.9, -10.046], [-4.827, -3.734, -9.859], [-5.934, -9.846, -9.832], [-2.948, -9.86, -9.716], [-1.775, -3.778, -9.714], [-4.824, -5.677, -9.58], [-5.938, -11.742, -9.527], [-1.647, -5.661, -9.466], [-2.835, -11.766, -9.449], [-4.595, -7.537, -8.912], [-3.041, -1.422, -8.856], [-6.054, -1.398, -8.841], [-1.564, -7.544, -8.776], [-4.534, -11.629, -8.121], [-3.099, -5.515, -8.092], [-0.056, -5.501, -8.081], [-1.48, -11.626, -8.039], [-3.09, -7.38, -7.43], [-4.531, -1.264, -7.434], [-0.041, -7.386, -7.41], [-1.488, -1.256, -7.396], [-4.53, -3.172, -7.105], [-0.03, -9.294, -7.09], [-1.492, -3.158, -7.066], [-3.073, -9.282, -7.047], [-3.012, -4.171, -6.813], [-4.587, -10.289, -6.813], [-6.049, -4.154, -6.793], [-1.553, -10.267, -6.769], [-4.597, -7.046, -6.264], [-3.024, -0.913, -6.261], [-1.553, -7.034, -6.246], [0.032, -0.917, -6.256], [-4.564, -10.761, -5.031], [-3.036, -4.625, -5.028], [-1.522, -10.767, -5.011], [0.006, -4.63, -5.022], [-4.557, -7.505, -4.484], [-3.038, -1.377, -4.484], [-1.519, -7.505, -4.484], [0.0, -1.377, -4.484], [-4.557, -2.371, -4.196], [-3.038, -8.498, -4.196], [-1.519, -2.371, -4.196], [0.0, -8.498, -4.196], [-4.557, -4.28, -3.866], [-3.038, -10.408, -3.866], [-1.519, -4.28, -3.866], [0.0, -10.408, -3.866], [-4.557, -6.171, -3.178], [-3.038, -0.043, -3.178], [-1.519, -6.171, -3.178], [0.0, -0.043, -3.178], [-4.557, -10.242, -2.462], [-3.038, -4.115, -2.462], [-1.519, -10.242, -2.462], [0.0, -4.115, -2.462], [-4.557, -12.133, -1.775], [-3.038, -6.005, -1.775], [-1.519, -12.133, -1.775], [0.0, -6.005, -1.775], [-4.557, -1.787, -1.445], [-3.038, -7.915, -1.445], [-1.519, -1.787, -1.445], [0.0, -7.915, -1.445], [-4.557, -8.908, -1.156], [-3.038, -2.78, -1.156], [-1.519, -8.908, -1.156], [0.0, -2.78, -1.156], [-4.557, -5.652, -0.616], [-3.038, -11.78, -0.616], [-1.519, -5.652, -0.616], [0.0, -11.78, -0.616], [-4.557, -9.376, 0.616], [-3.038, -3.248, 0.616], [-1.519, -9.376, 0.616], [0.0, -3.248, 0.616], [-4.557, -6.119, 1.156], [-3.038, -12.247, 1.156], [-1.519, -6.119, 1.156], [0.0, -12.247, 1.156], [-4.557, -0.985, 1.445], [-3.038, -7.113, 1.445], [-1.519, -0.985, 1.445], [0.0, -7.113, 1.445], [-4.557, -2.894, 1.775], [-3.038, -9.022, 1.775], [-1.519, -2.894, 1.775], [0.0, -9.022, 1.775], [-4.557, -4.785, 2.462], [-3.038, -10.913, 2.462], [-1.519, -4.785, 2.462], [0.0, -10.913, 2.462], [-4.557, -8.857, 3.178], [-3.038, -2.729, 3.178], [-1.519, -8.857, 3.178], [0.0, -2.729, 3.178], [-4.557, -10.747, 3.866], [-3.038, -4.619, 3.866], [-1.519, -10.747, 3.866], [0.0, -4.619, 3.866], [-4.557, -0.401, 4.196], [-3.038, -6.529, 4.196], [-1.519, -0.401, 4.196], [0.0, -6.529, 4.196], [-4.557, -7.522, 4.484], [-3.038, -1.394, 4.484], [-1.519, -7.522, 4.484], [0.0, -1.394, 4.484], [-4.554, -4.262, 5.012], [-3.04, -10.404, 5.028], [-1.512, -4.269, 5.032], [-0.005, -10.399, 5.023], [-4.522, -7.995, 6.246], [-3.05, -1.861, 6.261], [-1.478, -7.983, 6.263], [-0.03, -1.857, 6.256], [-4.522, -4.765, 6.77], [-0.025, -10.877, 6.793], [-1.487, -4.742, 6.813], [-3.062, -10.86, 6.813], [-3.001, -5.749, 7.047], [-4.582, -11.873, 7.067], [-6.044, -5.737, 7.09], [-1.544, -11.86, 7.106], [-4.585, -1.52, 7.397], [-6.033, -7.645, 7.412], [-1.542, -1.512, 7.435], [-2.985, -7.652, 7.43], [-4.591, -3.406, 8.04], [-6.016, -9.531, 8.082], [-2.974, -9.517, 8.092], [-1.537, -3.403, 8.122], [-4.508, -7.488, 8.777], [-0.016, -1.379, 8.844], [-3.029, -1.356, 8.857], [-1.476, -7.496, 8.912], [-3.234, -3.268, 9.45], [-4.421, -9.371, 9.468], [-0.13, -3.291, 9.527], [-1.243, -9.356, 9.583], [-4.294, -11.255, 9.717], [-3.119, -5.173, 9.719], [-0.133, -5.187, 9.833], [-1.241, -11.3, 9.864], [-4.655, -6.133, 10.049], [-5.775, -0.038, 10.117], [-2.788, -0.014, 10.18], [-1.635, -6.175, 10.312], [-4.746, -3.04, 10.65], [-2.821, -9.136, 10.692], [-5.81, -9.074, 10.721], [-1.822, -3.015, 10.751], [-4.517, -0.609, 12.206], [-4.263, -6.749, 12.334], [-2.457, -3.622, 12.343], [-2.901, -9.774, 12.372], [-2.172, -12.103, 12.807], [-1.949, -5.977, 12.846], [-4.894, -2.881, 12.877], [-5.181, -8.992, 12.895], [-5.699, -5.232, 13.49], [-5.902, -11.35, 13.513], [-1.387, -8.285, 13.539], [-1.187, -2.087, 13.602], [-4.397, -2.187, 15.192], [-4.474, -8.318, 15.183], [-2.757, -5.232, 15.191], [-2.843, -11.367, 15.198], [-5.109, -5.945, 15.857], [-5.162, -12.068, 15.867], [-2.124, -9.018, 15.848], [-2.055, -2.88, 15.864], [-1.379, -6.657, 16.545], [-1.419, -0.516, 16.541], [-5.873, -9.737, 16.554], [-5.807, -3.615, 16.542], [-4.42, -6.643, 18.174], [-4.421, -0.512, 18.168], [-2.803, -9.714, 18.18], [-2.773, -3.589, 18.181], [-5.138, -8.995, 18.857], [-5.111, -2.873, 18.856], [-2.086, -5.934, 18.857], [-2.086, -12.062, 18.857], [-1.399, -8.28, 19.533], [-1.37, -2.154, 19.534], [-5.828, -11.356, 19.545], [-5.83, -5.225, 19.54], [-4.445, -8.25, 21.172], [-4.38, -2.129, 21.16], [-2.756, -11.35, 21.172], [-2.797, -5.209, 21.167], [-5.144, -5.92, 21.857], [-5.091, -12.054, 21.847], [-2.122, -8.986, 21.85], [-2.054, -2.846, 21.865]]}}], "notes_on_the_results": {"notes": ["the valence edge is the highest level on the k-mesh, without spin–orbit coupling, so the gap and the hole barrier may be a little over this method's converged values"]}, "run_times": ["structure search with the learned potential PET-MAD, 2 runs (211 to 220 atoms): 971 to 991 s each on 16 vCPUs (AMD EPYC).", "r²SCAN relaxation (220 atoms): 494 s on 16 vCPUs (Intel Xeon).", "r²SCAN single point (220 atoms): 700 s on 16 vCPUs (AMD EPYC)."]}